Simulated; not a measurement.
{"formula": "MgTi2O5", "space_group": "Cmc2_1", "property": "Bader charges", "method": {"name": "r²SCAN, with Bader's analysis of the density", "program": "our DFT code", "known_error": "In our tests on over 100 crystals, our DFT code's and VASP's mean charges of an element differed by 0.01 e in the median, and by about 0.3 e at most, in perchlorates, where our DFT code's match a calculation with all the electrons."}, "notes": ["Sites are numbered by element in the order of the structure's list, and are given only where an element's atoms differ by 0.05 e or more.", "A Bader charge is not an oxidation state: in a salt it's usually smaller, and in an alloy it also counts how the atoms share the space.", "Our own script averages the atoms' charges, and gives any maximum of the density on a bond between two like atoms of a non-metal or metalloid to those atoms.", "The remaining notes are on the crystal's structure and ground state.", "In a wide-gap oxide of Ti, V, Nb, Ta, Mo or W, the gap in r²SCAN is typically 0 to 15% below the measured edge of absorption, by our tests."], "structure": {"cell": {"a": 3.742, "b": 9.848, "c": 9.85}, "sites": [["Mg", "4a", 0, 0.1438, 0], ["Ti", "4a", 0, 0.1348, 0.3787], ["Ti", "4a", 0, 0.1852, 0.6824], ["O", "4a", 0, 0.043, 0.8141], ["O", "4a", 0, 0.0482, 0.5527], ["O", "4a", 0, 0.2539, 0.1974], ["O", "4a", 0, 0.2935, 0.5129], ["O", "4a", 0, 0.3186, 0.8549]], "relaxed_in": "r²SCAN", "starting_structure": "a calculated one from the Materials Project"}, "values": {"mean_charges_e": {"Mg": 1.76, "Ti": 2.35, "O": -1.29}, "charges_of_unlike_sites_e": {"O1": -1.24, "O2": -1.23, "O3": -1.3, "O4": -1.4, "O5": -1.29}, "mean_basin_volumes_Å3": {"Mg": 4.6, "Ti": 7.1, "O": 14.4}}, "ground_state": {"method": "r²SCAN", "program": "our DFT code", "energy_above_hull_meV_per_atom": 23, "magnetic_order": "none"}, "notes_on_the_results": {"notes": ["The remaining notes are on the crystal's structure and ground state.", "The crystal lies 23 meV per atom above another structure of this formula, one from the Materials Project in space group Cmcm."]}, "run_times": {"this_property": ["Our DFT code, r²SCAN single point with Bader charges (16 atoms, 240 k-points): 26 s on 4 vCPUs (AMD EPYC)."]}}